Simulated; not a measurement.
{"formula": "CsPbMoF6", "space_group": "Imma", "property": "orbital make-up of the electronic states", "method": {"name": "r²SCAN+U (U = 2.7 eV on Mo), with Löwdin's projections of the states", "program": "our DFT code", "known_error": "In our tests on eleven compounds of Cr to Ni, VASP's U, which acts on other orbitals than our DFT code's, gave the d states 1 to 9 points more of the valence edge, in one made the lowest empty state another band's, and moved the d states' centre up by up to 0.4 eV and the anion's p down by up to 0.6 in the five where those were compared, while another choice of orbitals often changes a share by 10 to 60% of itself."}, "notes": ["Our DFT code projects the states on free atoms' orbitals, made orthogonal by Löwdin's method, and our own script averages over energy, so counts and shares are approximate.", "A shell's centre is the mean energy of the middle 80% of its filled states, over all its element's atoms, and its marks are the means around their 10% and 90% points. Its count includes its share of the bonds, so a formally empty shell has one too.", "What a shell has below the lowest energy that is counted, as in the 2s bands of N, O and F, is left out, so its count can be short.", "Energies are from the valence-band top, and states are counted down to −12 eV, or −17 for Cs 5p and Pb 6s. A shell may have gaps between its marks, so its centre is a mean and needn't be a level. Weight in a distant band can pull a mark far out, and the centre too.", "The U lowers the filled states of the shell that it acts on and raises the empty ones, so these figures depend on its size.", "The shares of the highest filled and the lowest empty state are means over any states that are degenerate with them. Those within 0.3 eV can differ, since a flatter band nearby can outweigh that state.", "The rest of the states lies in shells that aren't named, such as most elements' outer s, or in no orbital, as between the atoms. Most metals' empty p shells aren't projected on, so their neighbours' counts and shares take in part of that weight.", "The empty d shell of Cs isn't projected on, so the other atoms' shares take in part of that weight.", "These states are calculated without spin–orbit coupling, which would split Cs 5p and Pb 6p.", "The remaining notes are on the crystal's structure and ground state.", "The gap in r²SCAN+U may be too narrow, but a U on Mo or W can also open a gap in a crystal that is really a metal.", "r²SCAN+U can choose the wrong magnetic order, or give one to a crystal that really has none."], "caution": "The crystal's structure or ground state is in some doubt; see the notes after the results.", "values": {"filled_shells": {"Cs 5p": {"electrons_per_atom": 6.0, "centre_eV": -6.99, "lower_mark_eV": -7.1, "upper_mark_eV": -6.1}, "Pb 6s": {"electrons_per_atom": 1.9, "centre_eV": -5.9, "lower_mark_eV": -7.9, "upper_mark_eV": -1.6}, "Pb 6p": {"electrons_per_atom": 0.7, "centre_eV": -4.62, "lower_mark_eV": -6.4, "upper_mark_eV": -2.6}, "Mo 4d": {"electrons_per_atom": 3.9, "centre_eV": -2.69, "lower_mark_eV": -6.6, "upper_mark_eV": -0.1}, "F 2p": {"electrons_per_atom": 5.6, "centre_eV": -4.24, "lower_mark_eV": -6.5, "upper_mark_eV": -2.8}}, "shares_within_0.3_eV_of_the_valence_band_top_percent": {"Mo 4d": 63, "F 2p": 33, "Pb 6s": 1, "the rest": 3}, "shares_within_0.3_eV_of_the_conduction_band_bottom_percent": {"Pb 6p": 49, "Mo 4d": 23, "F 2p": 6, "the rest": 22}, "shares_of_the_highest_filled_state_percent": {"Mo 4d": 53, "F 2p": 39, "Pb 6s": 5, "the rest": 2}, "shares_of_the_lowest_empty_state_percent": {"Pb 6p": 43, "Mo 4d": 25, "F 2p": 6, "the rest": 26}, "other_spins_edge_below_the_valence_band_top_eV": 1.27, "other_spins_edge_above_the_conduction_band_bottom_eV": 0.09, "top_and_bottom_have_opposite_spins": false}, "structure": {"cell": {"a": 7.768, "b": 8.198, "c": 10.881}, "sites": [["Cs", "4e", 0, 0.25, 0.5991], ["Pb", "4a", 0, 0, 0], ["Mo", "4c", 0.25, 0.25, 0.25], ["F", "4e", 0, 0.25, 0.1821], ["F", "4e", 0, 0.25, 0.8852], ["F", "16j", 0.2232, 0.074, 0.3823]], "relaxed_in": "r²SCAN+U (U = 2.7 eV on Mo)", "starting_structure": "a calculated one from the Alexandria database"}, "ground_state": {"method": "r²SCAN+U", "program": "our DFT code", "energy_above_hull_meV_per_atom": 19, "magnetic_order": "ferromagnetic", "kind_of_order_is_decided_in_this_method": false}, "notes_on_the_results": {"notes": ["The highest energy at which Cs 5p holds most of the states is −6.83 eV, with no empty range between that and the next filled states.", "The remaining notes are on the crystal's structure and ground state.", "The magnetic order is undecided, since the lowest states are too close to rank with confidence.", "The gap depends on the order: in r²SCAN+U and on the same k-points, another state, with opposed spins and no net moment, has a gap that is 0.14 eV wider."]}, "run_times": {"this_property": ["Our DFT code, r²SCAN+U single point with density of states (18 atoms, 4×4×4 k-mesh, 9×9×9 k-mesh for the density of states, spin-polarised): 1.9 min on 16 vCPUs (Intel Xeon)."]}}